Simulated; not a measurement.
{"material": "amorphous Hf₈₉Zr₁₁ oxide", "family": "amorphous high-κ oxides", "design": {"base": "Hf", "second": "Zr", "second_percent": 11, "third": null, "third_percent": 0, "fourth": null, "fourth_percent": 0, "nitrogen": 0}, "nominal_atomic_percent": {"Hf": 29.67, "O": 66.67, "Zr": 3.67}, "method": "One cell of this glass, which learned potentials quenched from the melt and DFT then relaxed. One cell's values scatter about the glass's. Springs kept the hot anions from pairing. So fast a quench leaves more disorder than a real glass has, and the composition may really crystallise or unmix. VASP then calculated the cells in r²SCAN+rVV10 at one k-point, without spin. A cell counts as relaxed if no force is over 0.15 eV/Å. A learned potential proposes how the ions follow a strain or a field, and directions in which it slides are pinned. That can leave one cell's modulus a fifth too high. The moduli are Voigt's averages, an upper bound. Neighbours are counted within 1.32 times the cation's usual distance to its three nearest anions, and their means are over the cations. The mean bond length averages each kind of bond's median. The formation energy is from the elements' crystals and molecules, whose runs had their own cutoff and k-meshes, with no correction. The electrons' responses are plain r²SCAN's. The spectrum is of independent electrons on a finer mesh, with the empty bands raised by HSE06's shift. Tauc's line is fitted where α is 30,000 to 200,000 per cm, and no gap is given where it ends well below the cells' lowest transitions. The index is at 633 nm, from ε∞ in a finite field, with that spectrum's dispersion.", "check_against_measurements": {"summary": "Against measurements on dense films and bulk glasses of oxides and oxynitrides, this method's mean error, and its root-mean-square error in a change, were: density 1% low and 5% (45 cases); Young's modulus 18% low and 21% (29 cases); index 1% high and 3% (34 cases); dielectric constant κ 3% low and 37% (76 cases); Tauc gap 13% low and 23% (31 cases, and 1 with no value). Over amorphous materials of all sorts, they were 1% high and 2% for 50 bond lengths, and 1% high and 13% for 53 coordination numbers. No formation energy or thermal conductivity was compared.", "properties": {"density": {"bar": "met", "least_change_taken_as_resolved": "12%"}, "Young's modulus": {"bar": "missed, with an error in a change of 21% (23% among films), against a bar of 11% and 64% for predicting no change", "least_change_taken_as_resolved": "26%"}, "refractive index": {"bar": "missed, with an error in a change of 4.1% among films, against a bar of 3.5% and 19% for predicting no change", "least_change_taken_as_resolved": "7%"}, "dielectric constant κ": {"bar": "missed, with an error in a change of 37% (45% among films), against a bar of 15% and 90% for predicting no change", "least_change_taken_as_resolved": "57%"}, "Tauc gap": {"bar": "missed, with an error in a change of 23%, against a bar of 9% and 39% for predicting no change", "least_change_taken_as_resolved": "26%"}, "mean bond length": {"bar": "missed, with an error in a change of 2.7% among films, against a bar of 2% and 22% for predicting no change", "least_change_taken_as_resolved": "4%"}, "mean coordination number": {"bar": "missed, with an error in a change of 13% (15% among films), against a bar of 10% and 69% for predicting no change", "least_change_taken_as_resolved": "17%"}}}, "atoms_in_the_cell": {"Hf": 30, "O": 68, "Zr": 4}, "density_g_per_cm3": 9.169, "youngs_modulus_gpa": 148.556, "mean_coordination": 6.529, "mean_bond_length_angstrom": 2.111, "formation_energy_ev_per_atom": -3.725, "static_dielectric_constant": 20.701, "refractive_index": 2.121, "tauc_gap_ev": 5.449, "bulk_modulus_gpa": 141.736, "shear_modulus_gpa": 56.046, "electronic_dielectric_constant": 4.365, "hse06_gap_between_levels_at_gamma_ev": 5.333, "failures": [], "structure_from_the_learned_potential": {"cubic_cell_side_angstrom": 10.741, "positions_angstrom": {"Hf": [[5.75, 6.988, 3.982], [9.821, 8.896, 7.795], [2.05, 8.835, 1.678], [5.989, 3.626, 3.227], [4.474, 1.758, 5.696], [9.729, 2.054, 5.688], [1.976, 10.415, 7.779], [5.913, 9.612, 2.474], [7.149, 3.441, 8.438], [7.089, 8.777, 9.386], [8.888, 6.484, 3.206], [3.547, 1.363, 2.159], [10.549, 1.272, 1.917], [8.917, 8.975, 1.207], [4.193, 9.495, 10.076], [5.553, 5.801, 9.902], [0.207, 6.367, 0.722], [8.981, 9.762, 4.65], [1.499, 10.665, 4.584], [4.245, 1.993, 9.301], [0.28, 4.175, 3.799], [1.426, 3.265, 10.5], [1.82, 3.046, 7.165], [8.334, 4.197, 0.972], [10.373, 5.174, 8.419], [9.657, 1.267, 9.331], [1.847, 6.917, 4.397], [4.624, 8.998, 6.39], [2.28, 7.091, 8.5], [7.136, 0.386, 7.078]], "O": [[0.406, 1.578, 10.734], [5.176, 8.949, 4.219], [8.219, 10.51, 8.671], [8.924, 2.398, 1.749], [6.966, 9.639, 0.536], [7.42, 4.925, 10.042], [2.86, 0.184, 9.521], [0.061, 10.645, 8.445], [3.51, 8.805, 8.162], [1.01, 1.185, 6.333], [5.418, 0.686, 10.334], [2.844, 9.934, 5.963], [4.068, 3.331, 2.658], [10.637, 6.198, 4.397], [9.21, 0.202, 0.509], [7.711, 6.605, 4.819], [7.852, 10.369, 2.723], [5.605, 7.197, 6.098], [8.15, 9.035, 6.435], [7.422, 5.061, 2.638], [8.167, 0.717, 5.363], [10.633, 9.58, 5.713], [2.98, 6.991, 6.102], [8.977, 6.89, 1.114], [1.454, 5.249, 7.606], [5.539, 0.912, 2.374], [0.498, 3.543, 5.729], [5.178, 5.11, 4.415], [2.18, 4.969, 3.931], [5.9, 1.912, 7.693], [5.425, 7.888, 10.29], [3.537, 3.615, 6.166], [10.014, 5.009, 2.195], [9.601, 6.881, 7.424], [3.149, 1.221, 4.227], [0.571, 6.666, 9.542], [0.178, 2.98, 8.569], [9.045, 8.444, 9.704], [3.785, 6.979, 3.195], [5.468, 0.028, 5.879], [6.035, 2.535, 4.825], [6.89, 7.804, 2.543], [1.917, 4.995, 0.648], [9.209, 3.344, 4.363], [6.218, 4.802, 7.116], [2.69, 3.371, 8.998], [6.593, 3.046, 1.347], [2.683, 8.132, 10.523], [1.697, 0.171, 2.294], [6.907, 6.988, 8.531], [10.19, 4.562, 10.443], [4.062, 6.01, 8.468], [0.211, 8.735, 0.943], [8.647, 4.579, 7.529], [9.47, 8.439, 3.186], [4.887, 5.539, 0.995], [0.96, 2.847, 2.356], [3.123, 2.244, 0.43], [3.291, 1.44, 7.44], [5.821, 9.657, 8.054], [10.358, 0.703, 3.971], [3.98, 9.809, 1.454], [1.544, 6.877, 2.181], [8.618, 1.988, 7.481], [5.324, 3.697, 9.436], [7.998, 2.323, 10.02], [1.796, 8.845, 3.763], [1.082, 8.503, 7.739]], "Zr": [[3.292, 5.264, 2.129], [7.214, 1.16, 0.9], [7.689, 6.322, 6.83], [4.392, 5.41, 6.475]]}}, "structure_relaxed_by_dft": {"cubic_cell_side_angstrom": 10.723, "positions_angstrom": {"Hf": [[5.76, 6.969, 3.97], [9.81, 8.878, 7.755], [2.049, 8.833, 1.674], [6.006, 3.611, 3.228], [4.47, 1.751, 5.7], [9.695, 2.048, 5.668], [1.968, 10.393, 7.768], [5.902, 9.597, 2.46], [7.132, 3.429, 8.418], [7.082, 8.77, 9.368], [8.884, 6.471, 3.205], [3.541, 1.366, 2.159], [10.526, 1.257, 1.912], [8.897, 8.938, 1.193], [4.197, 9.498, 10.056], [5.55, 5.797, 9.879], [0.226, 6.359, 0.728], [8.946, 9.743, 4.63], [1.499, 10.652, 4.576], [4.222, 2.003, 9.287], [0.296, 4.17, 3.796], [1.405, 3.262, 10.499], [1.808, 3.038, 7.154], [8.335, 4.209, 0.964], [10.358, 5.164, 8.397], [9.634, 1.257, 9.312], [1.855, 6.916, 4.384], [4.6, 8.958, 6.372], [2.28, 7.092, 8.517], [7.109, 0.374, 7.061]], "O": [[0.398, 1.566, 10.713], [5.184, 8.927, 4.211], [8.192, 10.493, 8.665], [8.919, 2.403, 1.737], [6.949, 9.615, 0.536], [7.408, 4.912, 10.018], [2.842, 0.185, 9.513], [0.053, 10.626, 8.414], [3.495, 8.802, 8.154], [0.996, 1.185, 6.31], [5.396, 0.682, 10.317], [2.83, 9.916, 5.95], [4.085, 3.32, 2.651], [10.634, 6.19, 4.392], [9.191, 0.191, 0.512], [7.715, 6.599, 4.814], [7.839, 10.359, 2.724], [5.611, 7.172, 6.088], [8.115, 9.025, 6.428], [7.413, 5.063, 2.641], [8.144, 0.712, 5.351], [10.597, 9.563, 5.711], [3.013, 7.019, 6.078], [8.961, 6.855, 1.105], [1.46, 5.242, 7.575], [5.537, 0.921, 2.376], [0.486, 3.538, 5.72], [5.17, 5.093, 4.398], [2.192, 4.96, 3.934], [5.866, 1.903, 7.679], [5.41, 7.877, 10.278], [3.533, 3.6, 6.167], [10.013, 5.003, 2.197], [9.576, 6.866, 7.415], [3.142, 1.22, 4.221], [0.567, 6.645, 9.522], [0.166, 2.978, 8.553], [9.032, 8.432, 9.694], [3.785, 6.973, 3.207], [5.447, 0.014, 5.866], [6.032, 2.522, 4.83], [6.907, 7.801, 2.538], [1.924, 4.993, 0.652], [9.186, 3.346, 4.341], [6.195, 4.789, 7.108], [2.667, 3.36, 8.989], [6.593, 3.054, 1.341], [2.672, 8.115, 10.501], [1.686, 0.173, 2.284], [6.893, 6.975, 8.527], [10.179, 4.548, 10.435], [4.05, 6.004, 8.458], [0.21, 8.685, 0.937], [8.628, 4.564, 7.52], [9.469, 8.427, 3.171], [4.902, 5.545, 1.005], [0.962, 2.839, 2.336], [3.11, 2.244, 0.433], [3.267, 1.429, 7.43], [5.799, 9.631, 8.041], [10.328, 0.693, 3.961], [3.971, 9.803, 1.458], [1.568, 6.869, 2.185], [8.584, 1.978, 7.463], [5.305, 3.697, 9.422], [7.988, 2.324, 9.999], [1.782, 8.838, 3.753], [1.079, 8.479, 7.72]], "Zr": [[3.303, 5.251, 2.133], [7.207, 1.169, 0.909], [7.662, 6.307, 6.821], [4.369, 5.403, 6.463]]}}, "run_times": ["melt and quench on the learned potential PET-MAD-S 1.6 (with VASP's single points, to correct its pressure), 6 runs (99 to 102 atoms): 5,259 to 8,254 s each on 4 vCPUs (AMD EPYC, Intel Xeon).", "r²SCAN+rVV10 relaxation in VASP, 6 runs (99 to 102 atoms): 268 to 2,338 s each on 16 vCPUs (AMD EPYC, Intel Xeon).", "r²SCAN response to a field in VASP, 4 runs (99 to 102 atoms): 855 to 1,982 s each on 16 vCPUs (AMD EPYC, Intel Xeon).", "r²SCAN+rVV10 force constants in VASP, 4 runs (99 to 102 atoms): 516 to 699 s each on 16 vCPUs (AMD EPYC, Intel Xeon).", "r²SCAN+rVV10 elastic constants in VASP, 6 runs (99 to 102 atoms): 824 to 1,376 s each on 16 vCPUs (AMD EPYC, Intel Xeon).", "HSE06 levels in VASP, 4 runs (99 to 102 atoms): 212 to 285 s each on 16 vCPUs (AMD EPYC, Intel Xeon).", "r²SCAN optical spectrum in VASP, 4 runs (99 to 102 atoms): 465 to 828 s each on 16 vCPUs (AMD EPYC, Intel Xeon)."]}